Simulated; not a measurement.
{"film": "amorphous In–Sn–Zn oxide (In:Sn:Zn = 3:1:2)", "defect": "one H in an oxygen vacancy", "series": "Single H atoms in oxygen vacancies in amorphous In–Sn–Zn oxide (In:Sn:Zn = 3:1:2), from site to site", "method": "Plane-wave PAW DFT in our DFT code, at the one k-point (¼, ¼, ¼) and at the film's own fixed lattice. r²SCAN found the structures, with the middle of a smooth cutoff at 330 eV in the searches and then at 540 eV. HSE06, DD-PBE0 and HISS are single points at those structures, at 510 eV. DD-PBE0 has 1/ε∞ = 0.251 of exact exchange, by the film's calculated ε∞, and HISS is a double range-separated hybrid. An even number of electrons was relaxed without spin, and then tested for a lower magnetic state in r²SCAN, but in the hybrids only at saddles with a narrow gap. \"HSE06, relaxed\" is no single point, but has each structure converged again in HSE06. At each charge DFT relaxed starting structures about the site, and for a full shell that stayed there a learned potential proposed more. The lowest form at the site was taken, which needn't be the lowest in the cell. Where hops were searched, it then settled, step by step, into any lower minimum that it reaches with its electrons kept, either over less than 0.2 eV or, if that minimum is no hop away, by a way no higher than its lowest hop. Values are for the settled form unless they say otherwise. Only forms with the H on metal were searched, and a hydroxyl beside trapped electrons may lie lower, as one did by 1.1 eV in r²SCAN in a cell of amorphous SnO₂. Further electrons count as the defect's if a metal within 4.2 Å of the H has a good share of them, so their trap may be a new bond beside it. Some starts at −1 moved metals, an O or the H by 1 to 3 Å to make room for one, and how fast such a form arises is unknown. The learned potential followed up only the first round of those starts, and only where that gave a new or lower form. A formation energy has the Fermi level at the conduction edge, counts O from ½O₂ and H from ½H₂ at rest, and has Kumagai and Oba's correction for a charge's images. A level (q/q′) is the Fermi level at which those charges tie. Levels are counted from the same method's conduction edge in the perfect cell, with its atoms at rest, so a negative one is in the gap and a positive one in the band. That edge is at Γ, from a 2×2×2 mesh. Electrons that spread over more than a quarter of the atoms are the band's, and give no value. Atoms' shares and charges, lengths and harmonic wavenumbers are r²SCAN's. A free energy adds the ideal gas and three modes for each atom that comes or goes, and no other change in the film's vibrations or edges. To see whether the glass itself had relaxed, each full shell's form was undone, with any missing O put back in the best of up to 25 holes. A form one hop away wasn't, and may include such a gain. It's the end of one of the lowest few hops, and others may end lower. A metal counts as bonded to O and to H within 2.65 and 2.45 Å for In, 2.6 and 2.35 Å for Sn and 2.5 and 2.25 Å for Zn. A bond to O is broken or made if it passes that by 0.15 Å on both sides. Coordinates are in Å from the O, the vacant site, the H or the middle of two H.", "film's_making": "The film is modelled by 6 cubic and periodic cells of 145 atoms, with no surface and no hydrogen of their own. They're fully oxidised (In at +3, Sn at +4, Zn at +2), so no cation dopes them, and they have no carriers. A learned potential cooled each from a melt, at 30 K/ps from 1,900 to 700 K, at no pressure. Its cations began mixed at random, and cells so small can't show whether they would separate. r²SCAN relaxed the cells to zero pressure, though a cube keeps a shear stress, mostly of 1 to 2 GPa, and aged them: it put a vacancy (neutral, and +2) or a proton at each O, or a hydride beside each metal atom, relaxed, undid that and relaxed again, and kept forms that were over 0.04 eV lower with no O–O or metal–metal bond. A wider search can still find lower ones. A sputtered or ALD film isn't made so, and its structure may differ.", "known_errors": "A random sample of defects was repeated, across some tens of amorphous oxides of In or Sn with various other cations. At the same structures, 34 r²SCAN levels differed in VASP by 0.03 eV, and 70 formation energies by 0.05 (root mean squares; 2 and 4% of the gap). From each method's conduction edge, 136 levels lay on average 0.53 eV higher in r²SCAN than in the RPA with G₀W₀'s edge, and 0.38 higher in HSE06 (20 and 14% of G₀W₀'s gap). DD-PBE0's and HISS's differed from the RPA's by 2 and 4% of it (root mean squares), though their gaps are 19 and 23% wider. None of those was a one-electron level, or that of a hydroxyl's own search. The following tests are of the same methods in amorphous In–Ga–Zn oxides, and not in this film. At 34 sites r²SCAN's search was repeated with twice the effort and another seed. Of their 60 forms, 49 kept their energy within 0.05 eV. Seven came out lower, by up to 0.4 eV (about 30% of r²SCAN's gap), and four higher, by up to 0.75. Forms in five compositions were relaxed again in cells eight times as large, in r²SCAN at the lower cutoff and with no new search. Some bare vacancies then gave their electrons to the band, and fell by 0.4 to 1.5 eV (30% of r²SCAN's gap or more), so the small cell can hold forms that a film wouldn't. They were all three neutral ones whose filled level lay within 0.3 eV of the conduction edge, three of 13 from there to 0.7, and seven of nine at +1 within 0.6, but none of 13 deeper forms. With electrons kept at the defect, 39 levels moved by 0.05 eV (root mean square; 4% of that gap), and 81 formation energies by 0.06, but 20 others, in which more than five atoms move over 0.5 Å, by 0.18 (15%). Those tests were made before starts that rearrange the film were added at −1. With about twice the starts, that form's energy then stayed within 0.05 eV at 11 of 16 sites, fell at two, by up to 0.7 eV (about half of r²SCAN's gap), and rose at three, by up to 0.5. In cells eight times as large, 20 forms with two electrons trapped beside one H were relaxed again too. Five of the nine whose filled level lay over r²SCAN's conduction edge or within 0.3 eV of it gave them to the band, but none of 11 deeper ones. With their electrons kept, their levels moved by 0.05 eV (root mean square; 3% of r²SCAN's gap).", "lab_check": "Nothing that this method gives for defects in this film has been checked against measurements. Against six measured amorphous oxides with Sn or Mg, HSE06's gaps were on average 31% too narrow, and HISS's and DD-PBE0's 12 and 15% off (root mean squares). What follows is of the same method in oxides of In, Ga and Zn alone. We found no measured thermodynamic level or formation energy of this defect in an amorphous film, so those and their trends with composition are unchecked. In crystalline ZnO, r²SCAN makes H on an O site a shallow donor, as is observed. Five of hydrogen's harmonic wavenumbers in crystalline ZnO and In₂O₃ were 5.3% from measured ones in r²SCAN (root mean square, with the stretches' anharmonicity taken out), which just misses our bar of 5%. This defect's two were 8% low and 5% high. HSE06's gap of amorphous InGaZnO₄ is 21% under measured ones, and DD-PBE0's and HISS's are 8 to 9% over.", "cell": {"atoms": "In30 Sn10 Zn20 O85", "side_Å": 12.31, "film's_density_g/cm³": 6.55}, "site": "cell 6, site 115 (In2SnZn), an O that was chosen at random, apart from its cell's others", "that_O_in_the_perfect_film": {"its_metals_(and_how_many_O_each_has)": "Sn at 2.00 Å (6 O), Zn at 2.06 Å (5 O), In at 2.08 Å (6 O), In at 2.35 Å (5 O)", "Bader_charge_e": -1.31, "electron's_potential_energy_over_the_mean_at_O_eV": 0.04, "atoms_within_3.5_Å_xyz": "O 0.00 0.00 0.00; Sn 0.89 -1.41 1.11; Zn 1.46 1.31 -0.63; In -1.36 0.23 -1.55; In -0.64 1.31 1.84; O -2.13 1.45 0.27; O 2.46 -0.14 0.94; O 1.02 2.29 1.04; O -0.02 1.87 -2.12; O 1.28 -2.48 -0.60; O 0.11 -0.44 2.87; O -0.72 -2.61 1.50; O -1.63 -2.06 -1.65; O -0.20 -0.65 -3.29"}, "cell's_gap_eV": {"r²SCAN": 0.92, "HSE06": 1.98, "DD-PBE0": 2.68, "HISS": 2.88, "HSE06, relaxed": 2.06}, "calculated_static_permittivity_in_the_correction": 14.7, "charges": [{"charge": "+1", "starting_structures": "23", "hydrogen_is": "H on metal", "hydrogen": [{"nearest_O_Å": 2.457, "its_metals": "Sn at 1.85 Å (5 O), In at 1.94 Å (5 O)", "Bader_charge_e": -0.48}], "from_the_chosen_site_Å": 0.24, "film's_change": {"furthest_move": "Zn by 0.29 Å"}, "atoms_within_3.5_Å_xyz": "H 0.00 0.00 0.00; Sn 0.95 -1.12 1.12; In -1.18 0.41 -1.48; O -1.91 1.51 0.35; Zn 1.76 1.76 -0.59; O 2.48 0.18 0.78; O 1.37 -2.22 -0.55; In -0.66 1.63 2.10; O 1.00 2.40 1.10; O -1.48 -1.84 -1.56; O 0.21 2.04 -1.96; O -0.62 -2.34 1.54; O 0.18 -0.16 2.87; O -0.05 -0.43 -3.20; In 0.47 -2.38 -2.48; In -2.12 -2.75 0.22", "H's_wavenumbers_cm⁻¹": [1652, 806, 636], "formation_energy_eV": {"r²SCAN": 2.47, "HSE06": 2.53, "DD-PBE0": 2.85, "HISS": 3.25, "HSE06, relaxed": 2.59}, "of_which_the_images'_correction_in_r²SCAN_eV": 0.1, "a_lower_form_one_hop_away": {"hop": "from H on metal to a hydroxyl", "barrier_in_r²SCAN_eV": 1.41, "formation_energy_eV": {"r²SCAN": 2.41, "HSE06": 2.47, "DD-PBE0": 2.81, "HISS": 3.49, "HSE06, relaxed": 2.52}}, "to_add_for_a_free_energy_eV": {"for its O, against 0.2 bar of O₂": {"100 °C": -0.4}, "for its H, against 0.05 bar of H₂": {"100 °C": 0.31}, "note": "Those two gases can't be in equilibrium together. In H₂, water sets a far lower potential for O, which wasn't calculated."}}, {"charge": "0", "starting_structures": "7, of which 7 gave electrons to the conduction band", "no_form": "r²SCAN found none here, and the hybrids weren't tried."}, {"charge": "−1", "starting_structures": "77, of which 58 gave electrons to the conduction band, 2 trapped their charge elsewhere in the film and 5 went to another place or bonding", "hydrogen_is": "H on metal", "hydrogen": [{"nearest_O_Å": 2.441, "its_metals": "Zn at 1.69 Å (4 O), In at 1.91 Å (5 O)", "Bader_charge_e": -0.47}], "trapped_electrons": {"of_the_highest_filled_level": "In with 3 O has 22% (and gains 0.69 e), Sn with 5 O has 10% (and gains 0.48 e)", "closest_of_those_metals": "In–Sn at 2.89 Å, against 3.21 in the perfect film"}, "from_the_chosen_site_Å": 1.01, "film's_change": {"furthest_move": "O by 1.15 Å", "move_over_0.5_Å": "1 O", "bonds_broken": "2 In–O", "bonds_made": "1 In–O"}, "atoms_within_3.5_Å_xyz": "H 0.00 0.00 0.00; Zn 1.08 1.29 0.14; In -1.73 0.37 -0.72; O 0.63 -2.32 0.41; O -0.51 2.04 -1.38; Sn 0.36 -1.24 2.19; O 1.95 -0.03 1.73; O -0.68 -0.58 -2.49; O -2.08 -1.90 -0.66; O 0.49 2.25 1.77; In -0.14 -2.47 -1.57; O -2.49 1.45 1.04; In -1.07 1.20 2.77; O 2.57 1.86 -1.00; In 0.33 1.11 -3.13", "H's_wavenumbers_cm⁻¹": [1418, 1192, 584], "trapped_electrons'_Kohn–Sham_level_eV": {"r²SCAN": -0.03, "HSE06": -0.57, "DD-PBE0": -1.24, "HISS": -1.1, "HSE06, relaxed": -0.74}, "formation_energy_eV": {"r²SCAN": 4.61, "HSE06": 4.28, "DD-PBE0": 3.98, "HISS": 4.34, "HSE06, relaxed": 4.22}, "of_which_the_images'_correction_in_r²SCAN_eV": 0.08, "to_add_for_a_free_energy_eV": {"for its O, against 0.2 bar of O₂": {"100 °C": -0.4}, "for its H, against 0.05 bar of H₂": {"100 °C": 0.31}, "note": "Those two gases can't be in equilibrium together. In H₂, water sets a far lower potential for O, which wasn't calculated."}}], "level_(+1/−1)_from_the_conduction_edge_eV": {"r²SCAN": 1.07, "HSE06": 0.87, "DD-PBE0": 0.57, "HISS": 0.55, "HSE06, relaxed": 0.81}, "that_level_with_the_lower_forms_one_hop_away_eV": {"r²SCAN": 1.1, "HSE06": 0.9, "DD-PBE0": 0.59, "HISS": 0.42, "HSE06, relaxed": 0.85}, "stable_charge_at_the_conduction_edge,_before_any_hop": {"r²SCAN": "+1", "HSE06": "+1", "DD-PBE0": "+1", "HISS": "+1", "HSE06, relaxed": "+1"}, "those_methods_agree_on_it": true, "formation_energy_of_this_site's_vacancy_with_no_H,_before_any_settling_elsewhere,_by_charge_eV": {"+2": {"r²SCAN": 2.32, "HSE06": 2.48, "DD-PBE0": 3.11, "HISS": 3.63, "HSE06, relaxed": 2.57}, "0": {"r²SCAN": 3.23, "HSE06": 3.15, "DD-PBE0": 3.18, "HISS": 3.81, "HSE06, relaxed": 3.13}}, "energy_of_filling_it_from_H₂,_for_each_H,_with_electrons_at_the_conduction_edge_eV": {"from charge 0 to +1": {"r²SCAN": -0.75, "HSE06": -0.61, "DD-PBE0": -0.33, "HISS": -0.56, "HSE06, relaxed": -0.54}, "from charge +2 to +1": {"r²SCAN": 0.15, "HSE06": 0.05, "DD-PBE0": -0.26, "HISS": -0.38, "HSE06, relaxed": 0.03}}, "notes": ["At charge −1, in r²SCAN, the highest filled level lies over the conduction edge or within 0.3 eV of it, so in a larger cell the band may take its electrons."], "note_on_the_runs": "A run of rough relaxations has up to four, with the time of all and the steps of the longest.", "run_times": ["rough r²SCAN relaxations of a search, in our DFT code, 37 runs (145 atoms): 54 to 998 s each on 4 vCPUs (AMD EPYC, Intel Xeon).", "relaxations with a learned potential, and not DFT, 2 runs (145 atoms): 6 s each on one shared H100.", "r²SCAN relaxation and single point, in our DFT code, 3 runs (145 atoms): 118 to 514 s each on 8 vCPUs (AMD EPYC, Intel Xeon).", "single points in HSE06, DD-PBE0, HISS, with the search for lower states, in our DFT code, 3 runs (145 atoms): 40 to 50 s each on one H100.", "HSE06 relaxation and single point, in our DFT code, 3 runs (145 atoms): 27 to 35 s each on one H100.", "r²SCAN force constants by finite differences, in our DFT code, 3 runs (145 atoms): 196 to 658 s each on 8 vCPUs (AMD EPYC, Intel Xeon).", "the molecule O₂ in each method, in our DFT code (2 atoms): 559 s on 8 vCPUs (Intel Xeon).", "the molecule H₂ in each method, in our DFT code (2 atoms): 128 s on 8 vCPUs (AMD EPYC).", "single points in r²SCAN, HSE06, DD-PBE0, HISS, with the search for lower states, in our DFT code (145 atoms): 105 s on one H100.", "single points in HSE06, with the search for lower states, in our DFT code (145 atoms): 34 s on one H100."]}